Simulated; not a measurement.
{"subject": "A step of wet etching: the Si–N bond of Si(OH)₃–N(SiH₃)₂, attacked in water by HCl, with 3 further water molecules", "context": "The cluster is a free molecule that stands for one site of silicon nitride, with no lattice to hold it. The etchant is met in hydrochloric acid and the SC-2 clean. Clusters and etchants are crossed systematically, so this needn't be a workable etch, and one step's rate isn't a film's etch rate.", "cluster_smiles": "O[Si:1](O)(O)[N:2]([SiH3])[SiH3]", "etchant_smiles": "[ClH:3]", "numbered_atoms": "1 is the centre, 2 leaves it, and 3 or an atom like it attacks. Protons on N, O, S and halogens are free to move, so the names are of the starting forms.", "total_charge": 0, "method": {"search": "A learned potential (OrbMol-v2), with a correction for the solvent that we fitted to DFT, searched at random for the complexes, intermediates and saddles, with protons passing directly or by way of the other molecules. It kept only paths on which the named etchant breaks the named bond, though a water may bind the centre too, and which leave the cluster's other bonds whole. So an attack by another of the molecules, on another bond or on a capping group may be faster. Most of that search ran on a quicker network that we taught to copy the potential, which then refined the lowest. All structures are closed shells, so no path by way of radicals, or of the solid's own electrons and holes, was searched.", "structures_and_vibrations": "B3LYP-D4 in PySCF, in a C-PCM continuum of water with SMD's radii (but at least 2 Å for metals), then converged the lowest candidates, followed each saddle downhill to both its ends by relaxations in short steps, and gave the vibrations, by differences of its forces. Its basis is def2-SVP on H to F, and def2-TZVP on heavier atoms without the main groups' f functions, with diffuse functions on N, chalcogens and halogens. Every structure, vibration and energy here is from DFT or beyond. ", "energies": "Final energies are single points by PySCF, in the def2-TZVPD basis with density fitting, in SMD's continuum of water at 25 °C, with SMD18's radii for Br and I and at least 2 Å for each metal. Elements past Kr have def2's scalar-relativistic core potentials, and there is no other relativity, no spin–orbit coupling and no counterpoise correction. The second continuum is C-PCM, with 1.2 times the van der Waals radii (1.32 Å for H, and at least 2.4 Å for metals) and no surface tensions. The values in a vacuum are on the same structures. There most ions with two or more negative charges don't bind their last electrons, which only the basis holds in. CCSD(T) is a composite estimate of its basis limit in a vacuum, with ωB97M-V's solvation energy added: Hartree–Fock in quadruple zeta, MP2's correlation extrapolated from triple and quadruple zeta (both by PySCF), and Psi4's DLPNO-CCSD(T) less its local MP2 in triple zeta, with its normal cut-offs, but for a tight one on pairs and looser ones on triples. The bases are jun-cc-pV(n+d)Z for H, B to F and Al to Cl, cc-pwCVnZ for the d block, and aug-cc-pwCVnZ less its highest diffuse shell for the heavier p block, with core potentials from Cu on. The d block's outer cores and the heavier p block's d shells are correlated, and other cores are frozen. On 14 small reactions of ours, the local approximation was 0.014 eV (0.6% of their mean size) from canonical CCSD(T) on average, and at most 0.04 eV (3%), and bound every complex a little too weakly.", "charges_and_bond_orders": "Charges, Wiberg's bond orders (both in intrinsic atomic orbitals) and frontier levels are ωB97M-V's in SMD. Atoms are numbered by their lines in that point's own structure, and angles are in degrees.", "free_energies": "A free energy adds to each method's energy the zero-point and thermal terms of a rigid rotor and harmonic oscillator, with Grimme's free-rotor entropy for soft modes, at 1 mol/L. Each state is the lowest arrangement that was found for it, with no symmetry number or entropy of conformers, so values are for one bond. Changes of conformer and of hydrogen bonds, the moves of protons away from an intermediate's centre or within the reactants' and products' complexes, and a metal's uptake of water are all taken to be fast.", "barriers_and_rates": "The barrier is the largest rise in free energy along the path, from the separate reactants, their complex, or any intermediate that is reached before that rise's top. B3LYP-D4, with estimated thermal terms, judges which minima off the path are so reached. But where such a minimum seemed deep enough to raise the barrier, and its way in lay within about 30 kJ/mol of that top, ωB97M-V at 25 °C settles it for all methods. Every method's barrier is along the path that is lowest by ωB97M-V, which needn't be its own lowest. Rates are Eyring's, with no tunnelling or recrossing. The continuum is that of pure water at 25 °C at every temperature, which is a rough stand-in for a hot or concentrated bath, and its own entropy is counted in the energy. Bringing molecules together costs a gas's entropy here, so a barrier from the separate reactants probably grows too fast with temperature, by roughly 15 kJ/mol in 100 K, and these rates give no reliable activation energy."}, "known_errors": "These calculations missed their check against measurements, in every method. On 31 measured rates of molecules in water, ωB97M-V's barriers are 13 kJ/mol (17%) off on average, which is over a hundredfold in rate. It orders 49 of 53 clearly different pairs of molecules' rates rightly, but its differences are about as far off as the measured ones are large. Against 19 etch rates of Si, Ge and their compounds, each taken as one site's barrier, it's 27 kJ/mol (30%) off, and orders only 16 of 21 clear pairs rightly, so it doesn't predict selectivities. Its 22 activation energies are 30 kJ/mol (51%) too low on average. No molecule tested an oxidation, fluoride's attack on Si, or any bond of Si or Ge but Si–O, and nothing tested HfO₂, ZrO₂, a low-k film or any III–V compound but AlN. For Si–N bonds, ωB97M-V's barriers are 38 kJ/mol (40%) too low on average against six etch rates of silicon nitride, and they wrongly make it faster than silica in dilute HF. In our own tests, three new searches in place of the one, with an earlier and less thorough way of following them up, moved 102 barriers by 4 kJ/mol (6%) on average, 13 of them by over 10, and by at most 26. Converging and vibrating the structures again in a triple-zeta basis on every atom moved 21 smaller cases' barriers by 1.2 kJ/mol (1.4%) on average, and by at most 4. The forces leave out the grid's response. Adding it, on a finer grid, moved 34 structures' free energies by 0.3 kJ/mol on average (0.4% of a typical barrier), and by at most 3.", "separate_reactants": {"about": "The zero of every level is the cluster alone at 1 mol/L, and the etchant together with its waters at 1 mol/L, each in the continuum. That leaves out the coming together of Cl⁻ and H₃O⁺ from a dilute bath, whose free energy is +22 kJ/mol by ωB97M-V at 1 mol/L, from three waters round each.", "cluster": {"centre": "Si2", "centre's_charge": 1.9, "centre's_neighbours": [{"atoms": "Si2–N5", "group": "N(Si)(Si), which leaves", "length_ang": 1.715, "bond_order": 0.74, "charge": -1.35, "hydrogen_bonds_accepted": 0}, {"atoms": "Si2–O1", "group": "OH", "length_ang": 1.641, "bond_order": 0.75, "charge": -0.9, "hydrogen_bonds_accepted": 0, "angle_from_the_leaving_atom": 103}, {"atoms": "Si2–O3", "group": "OH", "length_ang": 1.64, "bond_order": 0.75, "charge": -0.91, "hydrogen_bonds_accepted": 0, "angle_from_the_leaving_atom": 114}, {"atoms": "Si2–O4", "group": "OH", "length_ang": 1.64, "bond_order": 0.75, "charge": -0.91, "hydrogen_bonds_accepted": 0, "angle_from_the_leaving_atom": 114}], "highest_filled_eV": -9.952, "lowest_empty_eV": 0.668}, "etchant_with_its_waters": {"molecules": "Cl⁻ + H₃O⁺ + 2 H₂O", "highest_filled_eV": -9.665}}, "mechanism": "direct: no adduct of the new group was found to lie on the path", "lowest_path_found": [{"point": "the reactants' complex", "molecules": "Si₃H₉NO₃ + Cl⁻ + H₃O⁺ + 2 H₂O", "free_energy_at_25_C_kJ_per_mol": {"ωB97M-V": 15.0, "PBE0-D3(BJ)": 11.3, "r²SCAN-D4": 12.6, "LC-ωPBE-D3(BJ)": 17.4, "ωB97M-V in C-PCM": 17.2}, "energy_without_thermal_terms_by_ωB97M-V_kJ_per_mol": -49.9, "centre": "Si2", "centre's_charge": 1.88, "centre's_neighbours": [{"atoms": "Si2–N5", "group": "N(Si)(Si), which leaves", "length_ang": 1.709, "bond_order": 0.77, "charge": -1.34, "hydrogen_bonds_accepted": 0}, {"atoms": "Si2–O1", "group": "OH", "length_ang": 1.631, "bond_order": 0.77, "charge": -0.92, "hydrogen_bonds_accepted": 0, "angle_from_the_leaving_atom": 106}, {"atoms": "Si2–O3", "group": "OH", "length_ang": 1.63, "bond_order": 0.77, "charge": -0.92, "hydrogen_bonds_accepted": 0, "angle_from_the_leaving_atom": 111}, {"atoms": "Si2–O4", "group": "OH", "length_ang": 1.67, "bond_order": 0.67, "charge": -0.86, "hydrogen_bonds_accepted": 1, "angle_from_the_leaving_atom": 112}]}, {"point": "saddle 1", "what": "Between the two ends of its descents, Si2–Cl8 forms and Si2–N5 breaks.", "unstable_mode_per_cm": "210i", "that_mode_mostly_changes": ["Si2–N5"], "free_energy_at_25_C_kJ_per_mol": {"ωB97M-V": 55.0, "PBE0-D3(BJ)": 64.6, "r²SCAN-D4": 64.2, "LC-ωPBE-D3(BJ)": 59.7, "ωB97M-V in C-PCM": 50.5}, "energy_without_thermal_terms_by_ωB97M-V_kJ_per_mol": -1.2, "centre": "Si2", "centre's_charge": 1.75, "centre's_neighbours": [{"atoms": "Si2–N5", "group": "NH(Si)(Si), which leaves", "length_ang": 2.368, "bond_order": 0.2, "charge": -1.14, "hydrogen_bonds_accepted": 0}, {"atoms": "Si2–O1", "group": "OH", "length_ang": 1.63, "bond_order": 0.75, "charge": -0.92, "hydrogen_bonds_accepted": 0, "angle_from_the_leaving_atom": 83}, {"atoms": "Si2–O3", "group": "OH", "length_ang": 1.629, "bond_order": 0.77, "charge": -0.92, "hydrogen_bonds_accepted": 0, "angle_from_the_leaving_atom": 82}, {"atoms": "Si2–O4", "group": "OH", "length_ang": 1.648, "bond_order": 0.74, "charge": -0.9, "hydrogen_bonds_accepted": 0, "angle_from_the_leaving_atom": 80}, {"atoms": "Si2–Cl8", "group": "Cl", "length_ang": 2.203, "bond_order": 0.68, "charge": -0.49, "hydrogen_bonds_accepted": 0, "angle_from_the_leaving_atom": 177}], "other_imaginary_modes_counted_as_real_per_cm": ["22i"]}, {"point": "the products' complex", "molecules": "SiH₃O₃Cl + Si₂H₇N + 3 H₂O", "free_energy_at_25_C_kJ_per_mol": {"ωB97M-V": 21.4, "PBE0-D3(BJ)": 19.9, "r²SCAN-D4": 20.4, "LC-ωPBE-D3(BJ)": 22.0, "ωB97M-V in C-PCM": 19.5}, "energy_without_thermal_terms_by_ωB97M-V_kJ_per_mol": -33.3, "centre": "Si2", "centre's_charge": 1.78, "centre's_neighbours": [{"atoms": "Si2–N5", "group": "NH(Si)(Si), which leaves", "length_ang": 3.865, "bond_order": 0, "charge": -1.17, "hydrogen_bonds_accepted": 1}, {"atoms": "Si2–O1", "group": "OH", "length_ang": 1.614, "bond_order": 0.79, "charge": -0.93, "hydrogen_bonds_accepted": 0}, {"atoms": "Si2–O3", "group": "OH", "length_ang": 1.62, "bond_order": 0.77, "charge": -0.93, "hydrogen_bonds_accepted": 1}, {"atoms": "Si2–O4", "group": "OH", "length_ang": 1.628, "bond_order": 0.76, "charge": -0.91, "hydrogen_bonds_accepted": 0}, {"atoms": "Si2–Cl8", "group": "Cl", "length_ang": 2.088, "bond_order": 0.81, "charge": -0.4, "hydrogen_bonds_accepted": 0}]}], "barrier": {"at_25_C_kJ_per_mol": {"ωB97M-V": 55.0, "PBE0-D3(BJ)": 64.6, "r²SCAN-D4": 64.2, "LC-ωPBE-D3(BJ)": 59.7, "ωB97M-V in C-PCM": 50.5}, "range_over_the_methods_kJ_per_mol": 14.1, "that_range_as_percent_of_ωB97M-V's_barrier": 26, "by_ωB97M-V_it_runs": "from the separate reactants to saddle 1", "its_parts_by_ωB97M-V_kJ_per_mol": {"energy_in_a_vacuum": -63.7, "the_continuum": 62.6, "zero_point_energy": 7.3, "thermal_enthalpy": 3.7, "minus_T_times_entropy": 45.2}, "the_same_rise_by_the_structures'_B3LYP-D4_kJ_per_mol": 70.7}, "rates": [{"celsius": 25, "barrier_by_ωB97M-V_kJ_per_mol": 55.0, "log10_of_the_rate_per_second_with_1_mol_per_L_of_etchant_with_its_parts_together": {"ωB97M-V": 3.2, "PBE0-D3(BJ)": 1.5, "r²SCAN-D4": 1.5, "LC-ωPBE-D3(BJ)": 2.3, "ωB97M-V in C-PCM": 3.9}}, {"celsius": 80, "barrier_by_ωB97M-V_kJ_per_mol": 64.0, "log10_of_the_rate_per_second_with_1_mol_per_L_of_etchant_with_its_parts_together": {"ωB97M-V": 3.4, "PBE0-D3(BJ)": 2.0, "r²SCAN-D4": 2.0, "LC-ωPBE-D3(BJ)": 2.7, "ωB97M-V in C-PCM": 4.1}}], "another_path": {"mechanism": "associative: the centre takes a new group, and the bond breaks afterwards", "points": ["the reactants' complex", {"point": "saddle 2", "what": "Between the two ends of its descents, Si2–Cl8 forms.", "unstable_mode_per_cm": "66i", "that_mode_mostly_changes": ["Si2–Cl8"], "free_energy_at_25_C_kJ_per_mol": {"ωB97M-V": 55.3, "PBE0-D3(BJ)": 62.0, "r²SCAN-D4": 65.2, "LC-ωPBE-D3(BJ)": 58.8, "ωB97M-V in C-PCM": 50.6}, "energy_without_thermal_terms_by_ωB97M-V_kJ_per_mol": -7.7, "centre": "Si2", "centre's_charge": 1.82, "centre's_neighbours": [{"atoms": "Si2–N5", "group": "NH(Si)(Si), which leaves", "length_ang": 1.838, "bond_order": 0.55, "charge": -1.12, "hydrogen_bonds_accepted": 0}, {"atoms": "Si2–O1", "group": "OH", "length_ang": 1.639, "bond_order": 0.75, "charge": -0.87, "hydrogen_bonds_accepted": 1, "angle_from_the_leaving_atom": 99}, {"atoms": "Si2–O3", "group": "OH", "length_ang": 1.632, "bond_order": 0.77, "charge": -0.89, "hydrogen_bonds_accepted": 0, "angle_from_the_leaving_atom": 97}, {"atoms": "Si2–O4", "group": "OH", "length_ang": 1.642, "bond_order": 0.74, "charge": -0.87, "hydrogen_bonds_accepted": 1, "angle_from_the_leaving_atom": 97}, {"atoms": "Si2–Cl8", "group": "Cl", "length_ang": 2.769, "bond_order": 0.26, "charge": -0.74, "hydrogen_bonds_accepted": 0, "angle_from_the_leaving_atom": 179}]}, {"point": "intermediate 1", "what": "an adduct", "molecules": "Si₃H₁₀NO₃Cl + 3 H₂O", "free_energy_at_25_C_kJ_per_mol": {"ωB97M-V": 49.1, "PBE0-D3(BJ)": 56.1, "r²SCAN-D4": 58.9, "LC-ωPBE-D3(BJ)": 50.2, "ωB97M-V in C-PCM": 46.5}, "energy_without_thermal_terms_by_ωB97M-V_kJ_per_mol": -16.9, "centre": "Si2", "centre's_charge": 1.75, "centre's_neighbours": [{"atoms": "Si2–N5", "group": "NH(Si)(Si), which leaves", "length_ang": 1.913, "bond_order": 0.47, "charge": -1.11, "hydrogen_bonds_accepted": 0}, {"atoms": "Si2–O1", "group": "OH", "length_ang": 1.657, "bond_order": 0.72, "charge": -0.87, "hydrogen_bonds_accepted": 1, "angle_from_the_leaving_atom": 92}, {"atoms": "Si2–O3", "group": "OH", "length_ang": 1.66, "bond_order": 0.7, "charge": -0.86, "hydrogen_bonds_accepted": 1, "angle_from_the_leaving_atom": 90}, {"atoms": "Si2–O4", "group": "OH", "length_ang": 1.65, "bond_order": 0.73, "charge": -0.89, "hydrogen_bonds_accepted": 0, "angle_from_the_leaving_atom": 90}, {"atoms": "Si2–Cl8", "group": "Cl", "length_ang": 2.399, "bond_order": 0.51, "charge": -0.59, "hydrogen_bonds_accepted": 0, "angle_from_the_leaving_atom": 179}]}, {"point": "saddle 3", "what": "Between the two ends of its descents, Si2–N5 breaks.", "unstable_mode_per_cm": "210i", "that_mode_mostly_changes": ["Si2–N5"], "free_energy_at_25_C_kJ_per_mol": {"ωB97M-V": 57.2, "PBE0-D3(BJ)": 66.6, "r²SCAN-D4": 66.2, "LC-ωPBE-D3(BJ)": 60.2, "ωB97M-V in C-PCM": 56.7}, "energy_without_thermal_terms_by_ωB97M-V_kJ_per_mol": -5.1, "centre": "Si2", "centre's_charge": 1.75, "centre's_neighbours": [{"atoms": "Si2–N5", "group": "NH(Si)(Si), which leaves", "length_ang": 2.414, "bond_order": 0.2, "charge": -1.13, "hydrogen_bonds_accepted": 0}, {"atoms": "Si2–O1", "group": "OH", "length_ang": 1.656, "bond_order": 0.69, "charge": -0.87, "hydrogen_bonds_accepted": 1, "angle_from_the_leaving_atom": 80}, {"atoms": "Si2–O3", "group": "OH", "length_ang": 1.645, "bond_order": 0.73, "charge": -0.89, "hydrogen_bonds_accepted": 0, "angle_from_the_leaving_atom": 79}, {"atoms": "Si2–O4", "group": "OH", "length_ang": 1.616, "bond_order": 0.81, "charge": -0.92, "hydrogen_bonds_accepted": 0, "angle_from_the_leaving_atom": 87}, {"atoms": "Si2–Cl8", "group": "Cl", "length_ang": 2.172, "bond_order": 0.72, "charge": -0.46, "hydrogen_bonds_accepted": 0, "angle_from_the_leaving_atom": 175}]}, "the products' complex"], "barrier_at_25_C_kJ_per_mol": {"ωB97M-V": 57.2, "PBE0-D3(BJ)": 66.6, "r²SCAN-D4": 66.2, "LC-ωPBE-D3(BJ)": 60.2, "ωB97M-V in C-PCM": 56.7}}, "net_reaction": {"about": "That bond's reaction with the neutral reagent, between separate molecules in the continuum with no explicit water, each at 1 mol/L but for water, which is pure. Against eight measured equilibria, ωB97M-V's net reactions are 28 kJ/mol (109%) too favourable for the four in which HF replaces a borate's OH, and 6 (47%) off on average for the rest.", "smiles": "Cl + O[Si](O)(O)N([SiH3])[SiH3] >> O[Si](O)(O)Cl + [SiH3]N[SiH3]", "free_energy_at_25_C_kJ_per_mol": {"ωB97M-V": -29.9, "PBE0-D3(BJ)": -32.6, "r²SCAN-D4": -33.7, "LC-ωPBE-D3(BJ)": -26.2, "CCSD(T)": -29.1, "ωB97M-V in C-PCM": -26.8}, "energy_without_thermal_terms_by_ωB97M-V_kJ_per_mol": -22.1}, "starts_in_the_search": 10582, "series": ["Si–N(SiH₃)₂, with NH₂ or OH on the centre, in which what changes is the number of OH groups on the centre", "Si(OH)₃ bound to N, in which what changes is the group that leaves", "Si(OH)₃ bound to SiH₃ through a bridge, in which what changes is the bridge", "Si(OH)₃–N(SiH₃)₂ with each etchant"], "structures_ang": {"the separate cluster": ["O 1.370 1.654 0.759", "Si 0.498 1.068 -0.501", "O 1.405 0.837 -1.848", "O -0.605 2.141 -1.068", "N -0.192 -0.372 0.126", "Si 0.093 -0.876 1.779", "Si -1.209 -1.384 -0.876", "H 1.863 2.482 0.658", "H 2.133 0.199 -1.802", "H -1.312 2.427 -0.471", "H 1.529 -1.132 2.041", "H -0.408 0.120 2.756", "H -0.659 -2.144 1.958", "H -0.630 -2.744 -1.007", "H -2.565 -1.513 -0.288", "H -1.310 -0.761 -2.216"], "the reactants' complex": ["O 0.247 -0.782 1.414", "Si -0.657 -0.359 0.124", "O -0.280 -1.174 -1.237", "O -0.399 1.241 -0.276", "N -2.280 -0.642 0.576", "Si -2.665 -1.370 2.123", "Si -3.603 -0.240 -0.497", "Cl 3.293 -1.065 0.940", "O 1.862 1.850 -1.483", "O 2.337 -0.646 -1.990", "O 3.471 2.012 0.469", "H 1.227 -0.876 1.308", "H 0.616 -1.056 -1.628", "H -0.613 1.914 0.390", "H -2.229 -0.521 3.256", "H -2.062 -2.716 2.265", "H -4.144 -1.498 2.160", "H -4.521 0.734 0.144", "H -3.039 0.352 -1.731", "H -4.384 -1.453 -0.844", "H 2.517 2.005 -0.687", "H 2.111 0.929 -1.837", "H 0.955 1.713 -1.060", "H 2.793 -0.904 -1.150", "H 2.860 -1.012 -2.721", "H 3.113 2.503 1.226", "H 3.473 1.061 0.747"], "saddle 1": ["O -0.020 0.863 1.465", "Si -0.147 -0.710 1.058", "O 0.005 -1.153 -0.502", "O 0.299 -1.776 2.234", "N 2.210 -0.552 0.895", "Si 2.859 -1.926 -0.013", "Si 2.612 1.078 0.325", "Cl -2.325 -0.958 1.273", "O -1.740 2.637 0.468", "O -3.026 1.503 -1.734", "O -2.003 -1.035 -2.257", "H -0.706 1.501 1.119", "H -0.794 -1.150 -1.098", "H -0.437 -2.212 2.689", "H 2.083 -3.154 0.250", "H 2.828 -1.568 -1.448", "H 4.269 -2.162 0.388", "H 2.598 2.024 1.458", "H 1.691 1.480 -0.756", "H 3.987 1.055 -0.246", "H -2.926 2.078 -2.511", "H -2.433 2.891 1.097", "H -2.223 2.247 -0.298", "H -2.416 -0.155 -2.096", "H -3.984 1.468 -1.578", "H -2.707 -1.676 -2.072", "H 2.448 -0.639 1.889"], "the products' complex": ["O 1.820 0.238 -1.654", "Si 2.308 1.155 -0.419", "O 1.297 1.192 0.847", "O 3.740 0.523 0.031", "N -0.378 -1.360 0.763", "Si 0.070 -2.573 -0.406", "Si -1.091 -1.657 2.324", "Cl 2.566 3.118 -1.078", "O -0.488 0.814 -2.794", "O -0.943 2.556 0.694", "O -2.115 0.462 -0.616", "H 0.955 0.458 -2.112", "H 0.460 1.752 0.824", "H -0.524 1.748 -3.052", "H 1.523 -2.878 -0.366", "H -0.283 -2.145 -1.780", "H -0.693 -3.799 -0.068", "H -2.242 -2.573 2.147", "H -0.149 -2.274 3.296", "H -1.549 -0.360 2.879", "H -1.155 0.718 -2.071", "H -1.518 1.876 0.268", "H 4.188 0.880 0.813", "H -1.650 -0.270 -0.140", "H -1.347 2.734 1.557", "H 0.247 -0.541 0.778", "H -3.048 0.206 -0.665"], "saddle 2": ["O 0.408 0.425 -1.815", "Si -0.848 -0.322 -1.074", "O -1.302 -1.795 -1.609", "O -1.948 0.631 -0.314", "N 0.025 -0.902 0.435", "Si 1.230 -2.247 0.132", "Si -1.088 -1.293 1.840", "Cl -2.215 0.532 -3.325", "O 2.889 1.287 -0.814", "O 1.412 1.205 1.514", "O -0.804 2.826 1.132", "H 0.176 0.812 -2.678", "H -1.792 -1.791 -2.449", "H -2.613 1.017 -0.910", "H 1.793 -2.069 -1.216", "H 2.253 -2.101 1.185", "H 0.488 -3.515 0.270", "H -2.256 -2.009 1.300", "H -0.290 -2.164 2.728", "H -1.433 -0.024 2.500", "H 0.600 -0.076 0.809", "H 2.069 1.013 -1.277", "H 3.125 2.142 -1.204", "H 2.032 1.389 0.770", "H 0.703 1.887 1.440", "H -1.296 3.017 1.945", "H -1.319 2.123 0.685"], "intermediate 1": ["O 0.667 0.486 -1.641", "Si 0.373 1.434 -0.315", "O 1.329 1.235 1.027", "O -0.808 2.586 -0.353", "N -0.891 0.178 0.381", "Si -1.152 0.319 2.178", "Si -2.461 0.141 -0.534", "Cl 1.939 3.042 -1.159", "O 0.167 -2.452 0.349", "O 0.207 -2.161 -2.409", "O 2.487 -1.336 1.403", "H 1.299 0.863 -2.272", "H 2.069 1.857 1.110", "H -0.550 3.449 -0.709", "H -0.086 -0.422 2.869", "H -1.200 1.746 2.539", "H -2.465 -0.315 2.437", "H -3.370 1.112 0.106", "H -2.983 -1.233 -0.383", "H -2.215 0.459 -1.950", "H 0.392 -1.214 -2.225", "H 0.263 -2.531 -0.627", "H -0.472 -0.785 0.278", "H 0.969 -2.472 -2.921", "H 1.055 -2.185 0.680", "H 3.277 -1.384 0.844", "H 2.161 -0.417 1.299"], "saddle 3": ["O -1.185 1.560 0.857", "Si 0.463 1.708 0.911", "O 1.238 1.152 2.251", "O 1.232 1.749 -0.510", "N 0.247 -0.676 0.600", "Si 1.818 -1.455 0.857", "Si -1.112 -1.270 1.575", "Cl 0.573 3.832 1.352", "O -0.893 -1.103 -2.715", "O 1.621 -0.205 -2.264", "O -2.402 0.863 -1.575", "H -1.696 2.314 1.193", "H 1.609 1.826 2.840", "H 1.356 0.980 -1.136", "H 1.887 -1.827 2.288", "H 2.935 -0.559 0.502", "H 1.901 -2.688 0.036", "H -1.135 -0.590 2.886", "H -0.931 -2.726 1.819", "H -2.371 -1.073 0.831", "H -3.305 0.578 -1.369", "H -1.072 -1.939 -2.258", "H -0.025 -0.730 -0.388", "H 2.005 0.172 -3.069", "H 0.732 -0.558 -2.529", "H -1.480 -0.434 -2.279", "H -2.009 1.101 -0.706"]}, "run_times": ["search by a learned potential (OrbMol-v2) plus a model of solvation (27 atoms): 766 s on 32 vCPUs (AMD EPYC).", "convergence of saddles, with the descents to their ends, by B3LYP-D4 in C-PCM water, in PySCF, 3 runs (27 atoms): 518 to 1,248 s each on 8 vCPUs (AMD EPYC, Intel Xeon).", "relaxation of the lowest candidates by B3LYP-D4 in C-PCM water, in PySCF, 3 runs (27 atoms): 426 to 530 s each on 8 vCPUs (AMD EPYC, Intel Xeon).", "vibrations by B3LYP-D4 in C-PCM water, in PySCF, 6 runs (27 atoms): 443 to 754 s each on 32 vCPUs (AMD EPYC, Intel Xeon).", "search by a learned potential (OrbMol-v2) plus a model of solvation, 2 runs (11 to 16 atoms): 124 to 198 s each on 16 vCPUs (AMD EPYC).", "relaxation of the lowest candidates by B3LYP-D4 in C-PCM water, in PySCF, 5 runs (2 to 16 atoms): 16 to 324 s each on 4 vCPUs (AMD EPYC, Intel Xeon).", "vibrations by B3LYP-D4 in C-PCM water, in PySCF (16 atoms): 222 s on 16 vCPUs (Intel Xeon).", "vibrations by B3LYP-D4 in C-PCM water, in PySCF, 4 runs (2 to 11 atoms): 7 to 170 s each on 4 vCPUs (AMD EPYC).", "search by a learned potential (OrbMol-v2) plus a model of solvation, 3 runs (2 to 10 atoms): 9 to 157 s each on 4 vCPUs (AMD EPYC, Intel Xeon).", "def2-TZVPD single points in PySCF, in four functionals in SMD water, and in ωB97M-V also in C-PCM and a vacuum, 11 runs (2 to 27 atoms): 9 to 1,197 s each on 4 vCPUs (AMD EPYC)."]}